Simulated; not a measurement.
{"formula": "Rb3Mn2F7", "space_group": "I4/mmm", "property": "band gap", "method": {"name": "HSE06, without phonons or spin–orbit coupling", "program": "dft"}, "notes": ["Whether the gap is direct is judged in the zone of the magnetic cell, which is twice as large as the crystal's primitive cell and folds its bands.", "Excitations within a partly filled d shell can absorb light far below this gap.", "The remaining notes are on the crystal's structure and ground state.", "r²SCAN+U can choose the wrong magnetic order, or give one to a crystal that really has none."], "values": {"band_gap_eV": 5.17, "gap_type": "indirect", "least_direct_gap_eV": 5.21, "sizes_of_the_largest_moments_within_atomic_spheres_μB": {"Mn": 4.25}}, "structure": {"cell": {"a": 4.242, "c": 22.304}, "sites": [["Rb", "2a", 0, 0, 0], ["Rb", "4e", 0, 0, 0.1853], ["Mn", "4e", 0, 0, 0.4043], ["F", "2b", 0, 0, 0.5], ["F", "4e", 0, 0, 0.3101], ["F", "8g", 0, 0.5, 0.0947]], "relaxed_in": "r²SCAN+U (U = 1.7 eV on Mn)", "starting_structure": "a calculated one, made by putting other elements into a structure from the Materials Project or the Crystallography Open Database and relaxing it with the learned potential PET-OMat"}, "ground_state": {"method": "r²SCAN+U", "program": "dft", "energy_above_hull_meV_per_atom": 0, "band_gap_eV": 4.15, "magnetic_order": "antiferromagnetic"}, "notes_on_the_results": {"on_the_method": {"known_error": "We have no test on such salts of divalent manganese, and in our tests on ten ionic halides without moments, to which it gave 4 to 6 eV, HSE06 was 1.1 to 2.6 eV narrower than the measured band gap."}}, "run_times": {"this_property": ["HSE06 single point with band energies (24 atoms, 20 k-points, bands at 6 k-points, spin-polarised): 83 s on 16 vCPUs (AMD EPYC)."]}}